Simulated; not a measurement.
{"formula": "K2Ni(NO3)4", "space_group": "Cc", "property": "orbital make-up of the electronic states", "method": {"name": "r²SCAN+U (U = 2.4 eV on Ni), with Löwdin's projections of the states", "program": "our DFT code", "known_error": "In our tests on eleven compounds of Cr to Ni, VASP's U, which acts on other orbitals than our DFT code's, gave the d states 1 to 9 points more of the valence edge, in one made the lowest empty state another band's, and moved the d states' centre up by up to 0.4 eV and the anion's p down by up to 0.6 in the five where those were compared, while another choice of orbitals often changes a share by 10 to 60% of itself."}, "notes": ["Our DFT code projects the states on free atoms' orbitals, made orthogonal by Löwdin's method, and our own script averages over energy, so counts and shares are approximate.", "A shell's centre is the mean energy of the middle 80% of its filled states, over all its element's atoms, and its marks are the means around their 10% and 90% points. Its count includes its share of the bonds, so a formally empty shell has one too.", "What a shell has below the lowest energy that is counted, as in the 2s bands of N, O and F, is left out, so its count can be short.", "Energies are from the valence-band top, and states are counted down to −12 eV, or −17 for K 3p. A shell may have gaps between its marks, so its centre is a mean and needn't be a level. Weight in a distant band can pull a mark far out, and the centre too.", "The U lowers the filled states of the shell that it acts on and raises the empty ones, so these figures depend on its size.", "The shares of the highest filled and the lowest empty state are means over any states that are degenerate with them. Those within 0.3 eV can differ, since a flatter band nearby can outweigh that state.", "The rest of the states lies in shells that aren't named, such as most elements' outer s, or in no orbital, as between the atoms. Most metals' empty p shells aren't projected on, so their neighbours' counts and shares take in part of that weight.", "The remaining notes are on the crystal's structure and ground state.", "In our tests on oxides of divalent Mn or Ni, the gap in r²SCAN with a U was mostly too narrow, by up to 1.8 eV.", "r²SCAN+U can choose the wrong magnetic order, or give one to a crystal that really has none."], "caution": "The crystal's structure or ground state is in some doubt; see the notes after the results.", "structure": {"cell": {"a": 16.843, "b": 7.002, "c": 9.069, "beta": 98.23}, "sites": [["K", "4a", 0, 0.1256, 0], ["K", "4a", 0.1999, 0.3406, 0.4375], ["Ni", "4a", 0.3219, 0.1528, 0.8272], ["N", "4a", 0.0017, 0.4264, 0.3635], ["N", "4a", 0.1469, 0.1637, 0.7524], ["N", "4a", 0.2766, 0.1703, 0.1261], ["N", "4a", 0.3793, 0.4476, 0.7341], ["O", "4a", 0.0136, 0.2681, 0.3094], ["O", "4a", 0.058, 0.4609, 0.902], ["O", "4a", 0.0952, 0.1681, 0.6408], ["O", "4a", 0.1391, 0.0705, 0.8649], ["O", "4a", 0.2113, 0.2623, 0.748], ["O", "4a", 0.2474, 0.3268, 0.0925], ["O", "4a", 0.2782, 0.1095, 0.2586], ["O", "4a", 0.3056, 0.0639, 0.0354], ["O", "4a", 0.3583, 0.3097, 0.6466], ["O", "4a", 0.3616, 0.4303, 0.8656], ["O", "4a", 0.4161, 0.4143, 0.198], ["O", "4a", 0.4315, 0.0204, 0.8826]], "relaxed_in": "r²SCAN+U (U = 2.4 eV on Ni)", "starting_structure": "a calculated one from the Materials Project"}, "values": {"filled_shells": {"K 3p": {"electrons_per_atom": 6.0, "centre_eV": -11.39, "lower_mark_eV": -11.5, "upper_mark_eV": -11.0}, "Ni 3d": {"electrons_per_atom": 8.2, "centre_eV": -2.7, "lower_mark_eV": -5.0, "upper_mark_eV": -1.1}, "N 2p": {"electrons_per_atom": 1.8, "centre_eV": -7.99, "lower_mark_eV": -8.7, "upper_mark_eV": -7.3}, "O 2p": {"electrons_per_atom": 4.5, "centre_eV": -3.44, "lower_mark_eV": -8.6, "upper_mark_eV": -0.8}}, "shares_within_0.3_eV_of_the_valence_band_top_percent": {"O 2p": 95, "Ni 3d": 4, "the rest": 1}, "shares_within_0.3_eV_of_the_conduction_band_bottom_percent": {"O 2p": 54, "N 2p": 37, "Ni 3d": 4, "the rest": 5}, "shares_of_the_highest_filled_state_percent": {"O 2p": 91, "Ni 3d": 8, "the rest": 1}, "shares_of_the_lowest_empty_state_percent": {"O 2p": 54, "N 2p": 39, "the rest": 7}, "other_spins_edge_below_the_valence_band_top_eV": 0.18, "other_spins_edge_above_the_conduction_band_bottom_eV": 0.01, "top_and_bottom_have_opposite_spins": false}, "ground_state": {"method": "r²SCAN+U", "program": "our DFT code", "energy_above_hull_meV_per_atom": 0, "magnetic_order": "ferromagnetic", "kind_of_order_is_decided_in_this_method": false}, "notes_on_the_results": {"notes": ["The highest energy at which K 3p holds most of the states is −11.22 eV, and the next band begins 0.05 eV above that.", "The remaining notes are on the crystal's structure and ground state.", "The magnetic order is undecided, since the lowest states are too close to rank with confidence."]}, "run_times": {"this_property": ["Our DFT code, r²SCAN+U single point with density of states (38 atoms, 48 k-points, 567-point k-mesh for the density of states, spin-polarised): 8.8 min on 16 vCPUs (AMD EPYC)."]}}